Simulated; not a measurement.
{"formula": "Sr6TiO8", "space_group": "Fm-3m", "property": "surface energy and band edges", "of": {"face": "(1 0 0)", "terminations": ["Sr2TiO4, with O at 2.03 Å beneath it as cut", "O, with Sr4O2 at 0.47 Å beneath it as cut"]}, "method": {"name": "r²SCAN on a slab, with HSE06 for the band edges that are marked so", "program": "dft", "known_error": "In our tests on ten faces, ionisation energies were on average 0.4 eV off in HSE06 and 0.8 in r²SCAN, and up to 1.1 and 1.7 too low (MgO), and seven faces' affinities 0.3 and 0.4 eV off on average, and up to 0.9 and 1.2; the surface energy is untested."}, "notes": ["The band edges are the crystal's own, and leave out the face's states in the gap, which either side may hold.", "The cut breaks 11.9 Sr–O (2.51 to 2.55 Å) and 2.0 Ti–O (2.04 Å) bonds per nm², for the two new faces together.", "The slab's two sides differ, so its energy and stress are their means, and any pair of numbers is in the order of the terminations.", "The slab is bare and stoichiometric. A learned potential (PET-OMat) chose its cut and starting positions, from which r²SCAN relaxed it, with its middle held. A reconstruction may have been missed.", "The remaining notes are on the crystal's structure and ground state.", "In a wide-gap oxide of Ti, V, Nb, Ta, Mo or W, the gap in r²SCAN is typically 0 to 15% below the measured edge of absorption, by our tests."], "caution": "Some of these results are doubtful; see the notes after them.", "structure": {"cell": {"a": 10.024}, "sites": [["Sr", "24d", 0, 0.25, 0.25], ["Ti", "4a", 0, 0, 0], ["O", "8c", 0.25, 0.25, 0.25], ["O", "24e", 0.203, 0, 0]], "relaxed_in": "r²SCAN", "starting_structure": "a guess, made by putting other elements into a structure that a learned potential had relaxed, and scaling its cell", "slab": {"atoms": 60, "thickness_A": 20.0, "surface_cell": {"a": 7.09, "b": 7.09, "gamma": 90.0}}}, "values": {"mean_surface_energy_J_per_m2": 0.53, "ionisation_energy_eV": [4.38, 3.93], "electron_affinity_eV": [0.65, 0.2], "ionisation_energy_hse06_eV": [5.07, 4.59], "electron_affinity_hse06_eV": [0.32, -0.16], "filled_surface_states_above_valence_top_eV": 0.5, "empty_surface_states_below_conduction_bottom_eV": 0.59, "mean_tensile_surface_stress_averaged_over_directions_N_per_m": 1.1, "outer_atoms_move_out_from_slab_middle_A": [{"Sr": 0.13, "Ti": -0.37, "O": -0.11}, {"O": -0.39}]}, "ground_state": {"method": "r²SCAN", "program": "dft", "energy_above_hull_meV_per_atom": 74, "magnetic_order": "none"}, "notes_on_the_results": {"notes": ["The lowest of the face's empty states lies only 0.79 eV under the lower of the two vacuum levels. If it's on that side, it may reach well outside the face."]}, "run_times": {"this_property": ["The learned potential PET-OMat, first guess at the structure, which DFT may not use (15 atoms): 10 s on 4 vCPUs (AMD EPYC).", "The learned potential PET-OMat, screening and relaxations of candidate slabs, 2 runs (at most 128 atoms): 63 s (1 face) and 4.1 min (8 faces) on 16 vCPUs (AMD EPYC).", "r²SCAN single point, 8 runs: from 10 s (60 atoms, 9 k-points, cell with vacuum) to 20 min (135 atoms, 24 k-points, cell with vacuum) on 16 vCPUs, summing to 30 min.", "r²SCAN single point, 4 runs: from 6 s (15 atoms, 45 k-points) to 60 s (45 atoms, 9 k-points, cell with vacuum) on 4 vCPUs (Intel Xeon), summing to 2.2 min.", "r²SCAN relaxation in a fixed cell, 2 runs (9 k-points, cell with vacuum, 6 steps): 30 s (45 atoms) and 36 s (60 atoms) on 16 vCPUs (Intel Xeon).", "r²SCAN single point with band energies (60 atoms, 9 k-points, bands at 10 k-points, cell with vacuum): 18 s on 16 vCPUs (AMD EPYC).", "r²SCAN single point with band energies (15 atoms, 3×3×3 k-mesh, bands at 1 k-point): 4 s on 4 vCPUs (Intel Xeon).", "HSE06 single point with band energies (15 atoms, 3×3×3 k-mesh, bands at 1 k-point): 13 s on 16 vCPUs (AMD EPYC).", "HSE06 single point (45 atoms, 4 k-points, cell with vacuum): 18 s on 16 vCPUs (AMD EPYC).", "Together these used 10 vCPU-hours.", "These runs were for 3 cuts of its faces together."]}}